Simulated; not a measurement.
{"formula": "Y3Al5O12", "space_group": "Ia-3d", "property": "sound speeds, the Debye temperature, and rough estimates of the thermal conductivity", "method": {"name": "Christoffel's equation for sound, starting from the crystal as relaxed in BLYP", "program": "dft", "run_in": "BLYP", "by_quantity": ["Debye temperature, longitudinal speed of sound, transverse speed of sound: BLYP, from the elastic constants"], "in_general": "The elastic constants, from strained cells in the ground state's own method, give the speeds and the Debye temperature. Cahill's model gives the conductivity of a glass, and Slack's formula a rough one for the crystal, with no scattering calculated and the anharmonicity guessed from Poisson's ratio. In our test on 51 measured crystals, with r²SCAN's elastic constants, Slack's was typically off by a factor of 2.6, either way. The ground state's own program gives the stresses. Our own scripts fit the elastic constants to them, and apply the published formulas."}, "values": {"longitudinal_sound_speed_of_a_polycrystal_in_km/s": 8.27, "shear_sound_speed_of_a_polycrystal_in_km/s": 4.84, "Debye_mean_of_the_sound_speeds_in_km/s": 5.36, "highest_sound_speed_in_any_direction_in_km/s": 8.33, "lowest_sound_speed_in_any_direction_in_km/s": 4.72, "acoustic_impedance_of_a_polycrystal_in_MRayl": 35.9, "Debye_temperature_from_the_elastic_constants_in_K": 710, "least_lattice_thermal_conductivity_at_300_K_by_Cahill's_model_in_W/(m_K)": 1.46, "lattice_thermal_conductivity_at_300_K_by_Slack's_formula_in_W/(m_K)": 6.5}, "structure": {"cell": {"a": 12.2}, "sites": [["Y", "24c", 0.125, 0, 0.25], ["Al", "16a", 0, 0, 0], ["Al", "24d", 0.375, 0, 0.25], ["O", "96h", 0.0303, 0.0494, 0.6494]], "relaxed_in": "BLYP", "starting_structure": "a measured one from the Crystallography Open Database"}, "notes_on_the_results": {"notes": ["Sound, from the elastic constants by the DFT code's BLYP: in a polycrystal 8.27 km/s lengthwise and 4.84 in shear, from a bulk modulus of 161 GPa, a shear modulus of 102 GPa and a density of 4.34 g/cm³. Its acoustic impedance is 35.9 MRayl.", "The three waves' speeds in km/s are 8.17, 4.92 and 4.92 along a. Over all directions they range from 4.72 to 8.33.", "Debye temperature: 710 K, from a mean speed of 5.36 km/s, which is over the single crystal's directions and weights the slowest waves most.", "Cahill's model gives 1.46 W/(m K) at 300 K for the conductivity that its lattice would have as a glass, which is roughly the least that it could have.", "Slack's formula gives 6.5 W/(m K) at 300 K, for 80 atoms in the primitive cell and a Grüneisen parameter of 1.45, which is only guessed from Poisson's ratio, 0.24. No scattering of phonons was calculated."]}, "run_times": {"this_calculation": ["BLYP relaxation in a fixed cell for the elastic constants, 2 runs (80 atoms, 3×3×3 k-mesh, 5 steps): 22 to 23 s each on 16 vCPUs (AMD EPYC)."]}}